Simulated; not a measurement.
{"formula": "Au2F", "space_group": "P4/nmm", "property": "relaxed structure and formation energy", "method": {"name": "r²SCAN", "program": "dft", "known_error": "On oxides and halides in our tests, it missed measured formation enthalpies by 0.07 eV per atom and volumes by 1% on average. Its competing phases and elements may have used any of our builds. Put on one zero, their energies agreed within 0.13 meV per atom in nine of ten, but about one magnetic run in fifty ended in another state."}, "notes": ["The values with spin–orbit coupling rest on a further run, with no atom moved. All the others leave it out.", "The hull is built from a list of measured and predicted phases of these elements, in the same method. Most of those were relaxed by a learned potential and then loosely by DFT, which in a few left the potential's cell as it was.", "In our tests the cohesive energies of 22 transition metals missed by 0.4 eV per atom on average, and a compound carries its elements' errors in proportion.", "The states at the Fermi level are averaged over about 0.1 eV.", "A label such as Au1 counts that element's sites, in the structure's order.", "The formation energy is relative to fcc Au and F₂ molecules."], "caution": "Some of these results are doubtful; see the notes after them.", "structure": {"origin_choice": 2, "cell": {"a": 3.661, "c": 7.097}, "sites": [["Au", "2c", 0.25, 0.25, 0.1002], ["Au", "2c", 0.25, 0.25, 0.729], ["F", "2c", 0.25, 0.25, 0.4269]], "relaxed_in": "r²SCAN", "before_relaxation": {"source": "a calculated one from the Open Quantum Materials Database", "space_group": "P4/nmm", "origin_choice": 2, "cell": {"a": 3.119, "c": 9.193}, "sites": [["Au", "2c", 0.25, 0.25, 0.098], ["Au", "2c", 0.25, 0.25, 0.707], ["F", "2c", 0.25, 0.25, 0.4145]]}}, "values": {"formation_energy_eV_per_atom": -0.45, "energy_above_hull_meV_per_atom": 69, "cohesive_energy_eV_per_atom": 3.02, "band_gap_eV": 0.0, "states_at_fermi_level_per_eV_per_atom": 0.12, "unenhanced_sommerfeld_coefficient_mJ_per_K2_per_mol_of_atoms": 0.28, "density_g_per_cm3": 14.42, "volume_Å3_per_atom": 15.85, "magnetic_order": "none", "formation_energy_with_spin_orbit_eV_per_atom": -0.44, "band_gap_with_spin_orbit_eV": 0.0, "states_at_fermi_level_with_spin_orbit_per_eV_per_atom": 0.14, "dimensions_of_bonding": 3, "is_polar": false, "nearest_neighbours_Å": {"Au–F": 2.14}, "neighbours": {"Au1": "1 F at 2.32 Å and 9 Au (1 at 2.63, 4 at 2.86 and 4 at 2.95 Å)", "Au2": "5 F (1 at 2.14 and 4 at 2.82 Å) and 5 Au (1 at 2.63 and 4 at 2.86 Å)", "F": "6 Au (1 at 2.14, 1 at 2.32 and 4 at 2.82 Å, the nearest two 180° apart)"}, "lowest_mixture_of_other_formulas": [{"formula": "Au", "share_of_atoms": 0.542}, {"formula": "Au3F8", "space_group": "P2_1/c", "share_of_atoms": 0.458, "formation_energy_eV_per_atom": -1.132, "structure_is_from": "the Materials Project"}], "energy_above_that_mixture_meV_per_atom": 69}, "notes_on_the_results": {"notes": ["DFT reaches this structure both by itself and after a learned potential has taken the relaxation's first steps. No distortion of lower symmetry was looked for, except any that an order of spins or orbitals brings, so the crystal may be unstable against one.", "The crystal's relaxation moved far from the starting structure.", "Through its 1 F, Au1 shares corners with 5 Au (Au–F–Au 67 to 180°). Through its 5 F, Au2 shares edges with 8 Au, and corners with 9 Au (Au–F–Au 67 to 180°).", "Another structure of this formula, one built by analogy with a form of Ag₂F, in space group C2/m, lies 33 meV per atom below the crystal. That structure has a formation energy of −0.483 eV per atom and 15.6 Å³ per atom, and is listed with 3 atoms in its primitive cell. On its own mesh of k-points, that structure's gap is zero in r²SCAN.", "No lower state came from starting with parallel or opposed spins."]}, "run_times": {"relaxation_and_ground_state": ["The learned potential PET-MAD, first guess at the structure, which DFT may not use (6 atoms): 10 s on 4 vCPUs (Intel Xeon).", "r²SCAN single point, 13 runs: from 7 s (6 atoms, 100 k-points, spin-polarised) to 17 s (12 atoms, 200 k-points, spin-polarised, light settings) on 4 vCPUs (Intel Xeon), summing to 2.2 min.", "r²SCAN relaxation, 4 runs (6 atoms): from 8 s (144 k-points, 5 steps) to 23 s (384 k-points, 11 steps) on 4 vCPUs (Intel Xeon), summing to 66 s.", "r²SCAN relaxation (6 atoms, 968 k-points, 7 steps): 7 s on 16 vCPUs (Intel Xeon).", "r²SCAN single point with band energies (6 atoms, 486 k-points, bands at 234 k-points): 17 s on 4 vCPUs (Intel Xeon).", "r²SCAN single point with density of states (6 atoms, 216 k-points, 1,728-point k-mesh for the density of states): 14 s on 4 vCPUs (Intel Xeon).", "r²SCAN+SOC single point with density of states (6 atoms, 216 k-points, 1,728-point k-mesh for the density of states): 19 s on 16 vCPUs (Intel Xeon).", "Together these used 23 vCPU-minutes."]}}